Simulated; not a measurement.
{"formula": "CsTiBr3", "space_group": "C2/m", "property": "band gap", "method": {"name": "HSE06, without phonons or spin–orbit coupling", "program": "dft", "known_error": "In our tests on 44 magnetic insulators of 3d metals, HSE06 missed the measured gap, mostly an edge of absorption, by 0.7 eV on average, and was usually too wide."}, "notes": ["Those differ slightly, which adds to the error of any difference between the runs, and can by itself fail a check.", "Whether the gap is direct is judged in the zone of the magnetic cell, which is twice as large as the crystal's primitive cell and folds its bands.", "HSE06 can hold up moments and open a false gap in a compound that is really a metal, as many with one d electron or a mixed valence are.", "The remaining notes are on the crystal's structure and ground state.", "The crystal's structure is within 0.1 Å of space group P6_3/mmc.", "r²SCAN+U+rVV10 can choose the wrong magnetic order, or give one to a crystal that really has none.", "With a U, an order of the d orbitals can distort a crystal far more than it really does."], "caution": "Some of these results are doubtful; see the notes after them.", "values": {"band_gap_eV": 2.37, "gap_type": "indirect", "least_direct_gap_eV": 2.43, "sizes_of_the_largest_moments_within_atomic_spheres_μB": {"Ti": 1.66}}, "structure": {"cell": {"a": 13.143, "b": 7.563, "c": 6.491, "beta": 90.43}, "sites": [["Cs", "4i", 0.3331, 0, 0.2499], ["Ti", "2a", 0, 0, 0], ["Ti", "2c", 0, 0, 0.5], ["Br", "4i", 0.165, 0, 0.7528], ["Br", "8j", 0.0818, 0.2482, 0.2539]], "relaxed_in": "r²SCAN+U+rVV10 (U = 1.4 eV on Ti)", "starting_structure": "a measured one from the Crystallography Open Database"}, "ground_state": {"method": "r²SCAN+U+rVV10", "program": "dft", "energy_above_hull_meV_per_atom": 0, "band_gap_eV": 1.9, "magnetic_order": "antiferromagnetic", "kind_of_order_is_decided_in_this_method": false}, "notes_on_the_results": {"notes": ["HSE06's state is the lower of two that were found with the d or f orbitals filled differently, by 1 meV per atom.", "The remaining notes are on the crystal's structure and ground state.", "The crystal's relaxation began in space group P6_3/mmc with 10 atoms in the primitive cell, and didn't keep that symmetry.", "The magnetic order is undecided, since the lowest states are too close to rank with confidence.", "The gap depends on the order: in r²SCAN+U+rVV10 and on the same k-points, another state, with a net moment of 2.0 μB per formula unit, has a gap that is 0.12 eV narrower."]}, "run_times": {"this_property": ["HSE06 single point with band energies (20 atoms, 16 k-points, bands at 8 k-points, spin-polarised): 86 s on 32 vCPUs (AMD EPYC).", "PBEsol+U single point, 2 runs (20 atoms, 4 k-points, spin-polarised): 12 to 22 s each on 4 vCPUs (AMD EPYC).", "PBEsol+U search for the lowest filling of the orbitals (20 atoms, 4 k-points, spin-polarised, light settings): 56 s on 4 vCPUs (AMD EPYC).", "HSE06 single point with band energies (20 atoms, 16 k-points, bands at 8 k-points, spin-polarised): 16 min on 32 vCPUs (AMD EPYC).", "Together these used 9.5 vCPU-hours."]}}